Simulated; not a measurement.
{"formula": "ScNiIn5", "space_group": "P4/mmm", "property": "plasma frequency and Fermi velocity", "method": {"name": "r²SCAN", "program": "The DFT code and BoltzTraP2 26.3.1", "known_error": "In our tests on 28 metals, its plasma frequencies missed the measured ones by 13% in the median and were mostly too high, most of all in the magnets Fe and FeSn, at 1.7 and 2.6 times the measured."}, "notes": ["BoltzTraP2 interpolated the bands from 2160 irreducible k-points. The sums over the Fermi surface are at 300 K, without spin–orbit coupling. The plasma frequency is Drude's, unscreened. All electrons are taken to have one mean free path λ, which isn't calculated. Correlations that make electrons heavier are left out."], "values": {"plasma_frequency_eV": 5.13, "rms_fermi_velocity_1e5_m_per_s": 7.04, "resistivity_times_mean_free_path_1e-16_ohm_m2": 13.9, "lowest_plasma_frequency_eV": 3.93, "highest_plasma_frequency_eV": 5.64, "resistivity_times_mean_free_path_along_best_axis_1e-16_ohm_m2": 11.8, "resistivity_times_mean_free_path_along_worst_axis_1e-16_ohm_m2": 22.2}, "structure": {"cell": {"a": 4.52, "c": 7.271}, "sites": [["Sc", "1a", 0, 0, 0], ["Ni", "1b", 0, 0, 0.5], ["In", "1c", 0.5, 0.5, 0], ["In", "4i", 0, 0.5, 0.2986]], "relaxed_in": "r²SCAN", "starting_structure": "a calculated one from the Alexandria database"}, "ground_state": {"method": "r²SCAN", "program": "dft", "energy_above_hull_meV_per_atom": 14, "magnetic_order": "none"}, "notes_on_the_results": {"notes": ["The plasma frequency is 5.64 eV in the ab plane and 3.93 along c, with a root mean square of 5.13. On their own k-mesh, these sums have 0.43 states per eV and atom at the Fermi level.", "The resistivity times λ is 11.8 × 10⁻¹⁶ Ω m² in the ab plane and 22.2 along c, with a harmonic mean of 13.9."]}, "run_times": {"this_property": ["r²SCAN single point with band energies, 2 runs (7 atoms, 294 k-points): 13 s (bands at 63 k-points) and 16 s (bands at 147 k-points) on 4 vCPUs.", "r²SCAN single point with band energies, 7 runs (7 atoms, 294 k-points): from 9 s (bands at 330 k-points) to 27 s (bands at 2,160 k-points) on 16 vCPUs (AMD EPYC), summing to 91 s.", "BoltzTraP2, band interpolation and Boltzmann transport, 5 runs (7 atoms, 5 bands): from 9 s (147 irreducible k-points) to 42 s (2,160 irreducible k-points) on 4 vCPUs, summing to 86 s.", "Together these used 32 vCPU-minutes."]}}